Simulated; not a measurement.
{"material": "amorphous Be₀.₅Lu₀.₅O₀.₇₆N₀.₃₃ on Si", "family": "amorphous insulators on silicon, germanium and other cubic channels", "design": {"channel": "Si", "host": "Be", "guest": "Lu", "share": 0.5, "nitrogen": 0.3}, "what": "one cell of amorphous Be₀.₅Lu₀.₅O₀.₇₆N₀.₃₃", "formula": "Be29Lu29N19O44", "method": "Quenched from the melt with the learned potential PET-MAD, which also gave the vibrations, and relaxed with its cell in r²SCAN (our DFT code). The gap with vibrations is from one snapshot, so its difference from the gap at rest is noisy. A gap is at Γ. It passes over one filled level for every 20 anions, and up to as many empty ones that are spread over fewer than ten atoms. The optical permittivity is from r²SCAN in VASP.", "check_against_measurements": {"summary": "This method failed its check, against internal photoemission from one group on 12 channels and photoemission from seven groups on silicon. Between channels, a change in the insulator's conduction edge over the channel's valence edge was 0.68 eV off (root mean square), where 0.5 was allowed and predicting no change gives 0.70. A change of insulator was 0.69 eV off for electrons, against 0.64, and 0.87 for holes, against 0.92. Without silica, both were about twice as far off as predicting no change. Against internal photoemission, the conduction edges of insulators other than silica lay 0.5 eV too low on silicon, on average, and 0.5 eV too high on germanium. Barriers for holes were 0.7 eV too high on average, and Al₂O₃'s and HfO₂'s on silicon 0.9 to 2.3 eV too high. Nine of the alloy channels weren't compared, SiGe among them. The channel's gap, which the barrier for electrons subtracts, is unchecked, as are the density, the permittivity and the bonds.", "properties": {}}, "caveats": ["By our own rule, a cell is partly crystallised if its cations' strongest Bragg peak is over half a perfect crystal's. Glassy ones have 0.15 to 0.4 of it, and some lie between.", "The hybrid's gaps of these glasses can miss those of real films by about 2 eV either way. Silica's is 9.9 eV against a measured 8.9 (Afanas'ev and Stesmans, 2000)."], "quench_ps": 14.4, "partly_crystallised": false, "density_g_cm3": 7.585, "optical_permittivity_zz": 4.064, "gap_ev": {"r2scan": 3.061, "hse06": 3.931, "dielectric_dependent_pbe0": 4.627, "dielectric_dependent_pbe0_with_vibrations": 4.423}, "cations": {"Be": {"anions_around": 3.379, "median_bond_angstrom": 1.628}, "Lu": {"anions_around": 6.517, "median_bond_angstrom": 2.291}}, "largest_force_left_ev_angstrom": 0.028, "structure_from_learned_potential": {"lattice_angstrom": [[11.179, 0.0, 0.0], [0.0, 11.179, 0.0], [0.0, 0.0, 11.179]], "sites_fractional": [["O", 0.5764, 0.4518, 0.6084], ["Lu", 0.8056, 0.3952, 0.8955], ["O", 0.8472, 0.7993, 0.2872], ["O", 0.7243, 0.0817, 0.9079], ["Be", 0.212, 0.3894, 0.7434], ["O", 0.606, 0.7515, 0.7317], ["Be", 0.0459, 0.0603, 0.4156], ["O", 0.7309, 0.0011, 0.6112], ["Be", 0.537, 0.3995, 0.9064], ["N", 0.0086, 0.6831, 0.3989], ["O", 0.9751, 0.428, 0.4187], ["O", 0.2115, 0.8232, 0.3842], ["Lu", 0.3331, 0.5948, 0.9345], ["N", 0.1371, 0.8883, 0.6087], ["Be", 0.0307, 0.9129, 0.1148], ["O", 0.1922, 0.0764, 0.3829], ["Be", 0.8943, 0.5479, 0.3965], ["Be", 0.6156, 0.462, 0.7406], ["Be", 0.0993, 0.8406, 0.4726], ["Be", 0.4639, 0.585, 0.137], ["Lu", 0.3939, 0.5285, 0.6582], ["Lu", 0.0966, 0.4, 0.9693], ["Lu", 0.6786, 0.1656, 0.7166], ["Be", 0.171, 0.0238, 0.9399], ["Lu", 0.1802, 0.7295, 0.723], ["Be", 0.9035, 0.6589, 0.567], ["Lu", 0.0306, 0.1705, 0.147], ["O", 0.742, 0.5432, 0.7838], ["Be", 0.9187, 0.1728, 0.4725], ["O", 0.1589, 0.3005, 0.1203], ["O", 0.516, 0.0833, 0.0269], ["Be", 0.1487, 0.0129, 0.6928], ["O", 0.4452, 0.2957, 0.9418], ["N", 0.0784, 0.0073, 0.829], ["Lu", 0.7029, 0.6851, 0.2079], ["O", 0.6318, 0.3285, 0.8062], ["Lu", 0.8305, 0.3242, 0.3177], ["Be", 0.0698, 0.5161, 0.7414], ["N", 0.3554, 0.4967, 0.1085], ["N", 0.6556, 0.4308, 0.0159], ["Lu", 0.4519, 0.3263, 0.4864], ["O", 0.8483, 0.7867, 0.5512], ["Lu", 0.4649, 0.8735, 0.7677], ["Be", 0.3946, 0.0168, 0.0122], ["N", 0.23, 0.5868, 0.3071], ["O", 0.1886, 0.29, 0.8409], ["O", 0.3284, 0.3411, 0.654], ["N", 0.6294, 0.8734, 0.1716], ["O", 0.5795, 0.168, 0.5414], ["O", 0.5197, 0.067, 0.786], ["N", 0.6265, 0.3401, 0.3802], ["Be", 0.6098, 0.2621, 0.2678], ["Lu", 0.6516, 0.8135, 0.5591], ["O", 0.9875, 0.9228, 0.4251], ["O", 0.6456, 0.9688, 0.3985], ["O", 0.3024, 0.0547, 0.9227], ["N", 0.0797, 0.787, 0.1745], ["Lu", 0.7573, 0.8956, 0.0015], ["N", 0.2792, 0.3147, 0.3843], ["Lu", 0.8082, 0.0042, 0.2755], ["Lu", 0.8877, 0.6716, 0.836], ["Be", 0.9082, 0.7993, 0.4198], ["Lu", 0.3039, 0.9587, 0.5106], ["N", 0.4219, 0.5107, 0.4449], ["Lu", 0.1269, 0.5405, 0.4712], ["Lu", 0.6294, 0.5299, 0.4294], ["Be", 0.9711, 0.7448, 0.2622], ["O", 0.5674, 0.5469, 0.2193], ["O", 0.2637, 0.093, 0.6491], ["N", 0.808, 0.252, 0.5057], ["O", 0.45, 0.8625, 0.5782], ["N", 0.4885, 0.5189, 0.8304], ["O", 0.3299, 0.7625, 0.8311], ["O", 0.3915, 0.9076, 0.0942], ["Lu", 0.3841, 0.7001, 0.4144], ["O", 0.4929, 0.6913, 0.0493], ["Be", 0.1467, 0.7113, 0.3055], ["Be", 0.0921, 0.7087, 0.0474], ["Be", 0.5151, 0.8334, 0.0686], ["Lu", 0.9207, 0.1305, 0.8782], ["O", 0.5752, 0.8831, 0.933], ["N", 0.9309, 0.2692, 0.0095], ["O", 0.342, 0.1261, 0.2178], ["Be", 0.5874, 0.4357, 0.14], ["Lu", 0.6423, 0.2289, 0.0356], ["N", 0.2104, 0.5299, 0.7901], ["Be", 0.2344, 0.5513, 0.1642], ["O", 0.0914, 0.4018, 0.6361], ["O", 0.2657, 0.6535, 0.57], ["Be", 0.5809, 0.0298, 0.9097], ["O", 0.425, 0.9044, 0.334], ["O", 0.8551, 0.2566, 0.758], ["O", 0.0542, 0.7607, 0.9175], ["Be", 0.6502, 0.0507, 0.5078], ["Lu", 0.6142, 0.6474, 0.8959], ["O", 0.7799, 0.7059, 0.9997], ["Be", 0.5732, 0.8521, 0.3309], ["O", 0.1466, 0.5826, 0.0545], ["N", 0.6946, 0.1572, 0.2167], ["Lu", 0.5251, 0.0361, 0.2178], ["O", 0.0046, 0.6314, 0.6662], ["O", 0.7993, 0.5307, 0.2963], ["Lu", 0.8946, 0.3871, 0.6063], ["Lu", 0.3493, 0.3033, 0.1067], ["Be", 0.3187, 0.4661, 0.3494], ["Lu", 0.1725, 0.2393, 0.5487], ["Lu", 0.3571, 0.1956, 0.8036], ["O", 0.1302, 0.0094, 0.0801], ["Be", 0.0107, 0.8845, 0.8639], ["N", 0.5937, 0.7232, 0.3935], ["Be", 0.6737, 0.2566, 0.4803], ["Be", 0.2689, 0.1845, 0.322], ["O", 0.8778, 0.874, 0.8206], ["O", 0.9069, 0.9781, 0.0992], ["O", 0.5262, 0.3104, 0.1725], ["Lu", 0.2566, 0.9382, 0.225], ["O", 0.9705, 0.4921, 0.8475], ["N", 0.948, 0.1471, 0.3259], ["N", 0.018, 0.1198, 0.5603], ["O", 0.8202, 0.5553, 0.5276], ["Lu", 0.9287, 0.9541, 0.6246]]}, "structure_after_r2scan": {"lattice_angstrom": [[11.245, -0.079, 0.4], [-0.079, 11.228, -0.06], [0.4, -0.06, 10.949]], "sites_fractional": [["O", 0.5716, 0.4542, 0.5957], ["Lu", 0.8242, 0.4188, 0.9189], ["O", 0.8432, 0.8038, 0.3013], ["O", 0.731, 0.0709, 0.8951], ["Be", 0.2418, 0.3903, 0.7477], ["O", 0.5723, 0.7218, 0.7012], ["Be", 0.0382, 0.0648, 0.4234], ["O", 0.7278, 0.9948, 0.6025], ["Be", 0.5159, 0.3798, 0.905], ["N", 0.9943, 0.6773, 0.3994], ["O", 0.9587, 0.432, 0.4093], ["O", 0.2021, 0.8213, 0.3894], ["Lu", 0.3395, 0.5858, 0.9364], ["N", 0.1267, 0.8873, 0.6274], ["Be", 0.0328, 0.9079, 0.1232], ["O", 0.1848, 0.0787, 0.4048], ["Be", 0.8865, 0.5539, 0.3834], ["Be", 0.5589, 0.4178, 0.7265], ["Be", 0.1012, 0.8602, 0.4873], ["Be", 0.4743, 0.5795, 0.1307], ["Lu", 0.4223, 0.5803, 0.6495], ["Lu", 0.1017, 0.398, 0.9863], ["Lu", 0.6926, 0.1629, 0.7068], ["Be", 0.1794, 0.0267, 0.9511], ["Lu", 0.1893, 0.7291, 0.7284], ["Be", 0.9094, 0.6616, 0.549], ["Lu", 0.0132, 0.1594, 0.139], ["O", 0.7781, 0.5491, 0.7782], ["Be", 0.9059, 0.18, 0.4993], ["O", 0.1556, 0.2812, 0.1225], ["O", 0.526, 0.0866, 0.0222], ["Be", 0.1527, 0.0056, 0.711], ["O", 0.3897, 0.3108, 0.941], ["N", 0.0814, 0.0225, 0.8489], ["Lu", 0.7091, 0.6882, 0.1968], ["O", 0.565, 0.2931, 0.7801], ["Lu", 0.8288, 0.3177, 0.3267], ["Be", 0.0797, 0.5042, 0.7322], ["N", 0.3592, 0.4968, 0.1258], ["N", 0.642, 0.4068, 0.9886], ["Lu", 0.4435, 0.331, 0.4867], ["O", 0.8494, 0.7865, 0.5638], ["Lu", 0.4675, 0.8711, 0.7698], ["Be", 0.4032, 0.0197, 0.0121], ["N", 0.2206, 0.5881, 0.3153], ["O", 0.1577, 0.296, 0.8233], ["O", 0.3286, 0.3224, 0.6554], ["N", 0.6286, 0.8701, 0.1647], ["O", 0.5633, 0.1656, 0.5447], ["O", 0.5296, 0.056, 0.7863], ["N", 0.6279, 0.3352, 0.3771], ["Be", 0.616, 0.2582, 0.2615], ["Lu", 0.658, 0.8093, 0.543], ["O", 0.9901, 0.9268, 0.4393], ["O", 0.6336, 0.9677, 0.3922], ["O", 0.3124, 0.0505, 0.9234], ["N", 0.0777, 0.7826, 0.1786], ["Lu", 0.7667, 0.9011, 0.9946], ["N", 0.2725, 0.3171, 0.3852], ["Lu", 0.8044, 0.0038, 0.2895], ["Lu", 0.91, 0.6746, 0.8336], ["Be", 0.9101, 0.8062, 0.4279], ["Lu", 0.3163, 0.9398, 0.5227], ["N", 0.4117, 0.5171, 0.4463], ["Lu", 0.104, 0.5207, 0.4693], ["Lu", 0.6281, 0.5291, 0.4132], ["Be", 0.9635, 0.7396, 0.2657], ["O", 0.5806, 0.5393, 0.2004], ["O", 0.2646, 0.0836, 0.6571], ["N", 0.7913, 0.2607, 0.5261], ["O", 0.4952, 0.9309, 0.5824], ["N", 0.4881, 0.5076, 0.8244], ["O", 0.3315, 0.7542, 0.8418], ["O", 0.3988, 0.9081, 0.0934], ["Lu", 0.3793, 0.6976, 0.3902], ["O", 0.496, 0.6843, 0.0379], ["Be", 0.1335, 0.7097, 0.3178], ["Be", 0.1015, 0.7109, 0.0473], ["Be", 0.5212, 0.8283, 0.0601], ["Lu", 0.993, 0.1968, 0.8148], ["O", 0.5864, 0.8738, 0.9201], ["N", 0.9348, 0.2817, 0.0085], ["O", 0.3432, 0.1199, 0.23], ["Be", 0.5853, 0.4211, 0.1249], ["Lu", 0.6779, 0.2112, 0.0286], ["N", 0.2271, 0.534, 0.7557], ["Be", 0.2362, 0.5566, 0.1711], ["O", 0.0629, 0.3968, 0.6301], ["O", 0.335, 0.7427, 0.5808], ["Be", 0.5935, 0.0231, 0.9016], ["O", 0.4195, 0.8996, 0.3376], ["O", 0.8288, 0.2924, 0.7761], ["O", 0.0693, 0.769, 0.9179], ["Be", 0.5938, 0.0271, 0.5267], ["Lu", 0.6238, 0.6337, 0.8718], ["O", 0.7809, 0.7004, 0.994], ["Be", 0.5704, 0.8519, 0.3231], ["O", 0.1583, 0.5844, 0.0551], ["N", 0.7076, 0.1546, 0.2133], ["Lu", 0.5277, 0.0353, 0.2178], ["O", 0.0124, 0.6219, 0.6483], ["O", 0.8024, 0.534, 0.2782], ["Lu", 0.8618, 0.4172, 0.6193], ["Lu", 0.3457, 0.3003, 0.1281], ["Be", 0.314, 0.4685, 0.3503], ["Lu", 0.1713, 0.2328, 0.5641], ["Lu", 0.3869, 0.1857, 0.7913], ["O", 0.1348, 0.0058, 0.0933], ["Be", 0.019, 0.8944, 0.8714], ["N", 0.5867, 0.7211, 0.3821], ["Be", 0.6607, 0.2504, 0.484], ["Be", 0.2616, 0.1805, 0.3336], ["O", 0.8919, 0.8684, 0.825], ["O", 0.9094, 0.9683, 0.1106], ["O", 0.5321, 0.2949, 0.1673], ["Lu", 0.255, 0.9386, 0.2302], ["O", 0.9972, 0.5068, 0.8634], ["N", 0.944, 0.146, 0.3435], ["N", 0.9964, 0.1322, 0.5982], ["O", 0.8045, 0.5691, 0.5143], ["Lu", 0.9169, 0.9518, 0.6421]]}, "run_times": ["r²SCAN and HSE06 on the channel's crystal in our DFT code (8 atoms): 26 s on 16 vCPUs (Intel Xeon).", "melt, quench and vibrations of the glass with PET-MAD, 6 runs (121 atoms): 2,492 to 4,053 s each on 4 vCPUs (AMD EPYC).", "r²SCAN relaxation of the glass in our DFT code, 6 runs (121 atoms): 238 to 1,007 s each on 16 vCPUs (AMD EPYC, Intel Xeon).", "levels of the glass in our DFT code, once with HSE06 and twice with dielectric-dependent PBE0, 6 runs (121 atoms): 530 to 794 s each on 16 vCPUs (AMD EPYC, Intel Xeon).", "melt and quench of the insulator on the channel with PET-MAD, 10 runs (240 atoms): 681 to 1,576 s each on 16 vCPUs (AMD EPYC, Intel Xeon).", "r²SCAN relaxation of the stack in our DFT code, 10 runs (240 atoms): 135 to 484 s each on 16 vCPUs (AMD EPYC, Intel Xeon)."]}